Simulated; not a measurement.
{"formula": "Tl2Ba2CaCu2O8", "space_group": "I4/mmm", "property": "the elastic constants, and the bulk, shear and Young's moduli, in HSE06", "method": {"name": "small strains in HSE06, starting from the crystal as relaxed in HSE06", "program": "dft", "run_in": "HSE06", "as_run": ["The DFT code strained the relaxed crystal in HSE06. Its stresses aren't corrected for its coarse k-mesh, since we make no such correction for a magnetic insulator."], "in_general": "The crystal is relaxed in HSE06, with D3 dispersion if its ground state is in HSE06+D3 or has layers, chains or molecules, and strained slightly along each independent direction, in its magnetic order. Each cell's atoms are relaxed on a coarse k-mesh, and r²SCAN's change of stress on a fine one corrects for that, except in magnetic, correlated or nearly gapless insulators. The moduli are Hill's means at 0 K. The DFT code relaxes the crystal and each strained cell's atoms, and gives the stresses. Our own scripts combine them and fit the constants."}, "notes": ["The DFT code strained the relaxed crystal in HSE06. Its stresses aren't corrected for its coarse k-mesh, since we make no such correction for a magnetic insulator."], "values": {"bulk_modulus_in_HSE06_in_GPa": 93, "shear_modulus_in_HSE06_in_GPa": 47, "Young's_modulus_in_HSE06_in_GPa": 122}, "structure": {"cell": {"a": 3.867, "c": 29.958}, "sites": [["Tl", "4e", 0, 0, 0.2876], ["Ba", "4e", 0, 0, 0.1156], ["Ca", "2a", 0, 0, 0], ["Cu", "4e", 0, 0, 0.4487], ["O", "4e", 0, 0, 0.2206], ["O", "4e", 0, 0, 0.3533], ["O", "8g", 0, 0.5, 0.0523]], "relaxed_in": "HSE06", "starting_structure": "a calculated one from the Materials Project"}, "notes_on_the_results": {"notes": ["Elastic constants in GPa (atoms relaxed under strains of about 1%, x along a and y in the plane of a and b, averaged over magnetic domains): C₁₁ = 178, C₁₂ = 75.7, C₁₃ = 49.2, C₃₃ = 144, C₄₄ = 34.6, C₆₆ = 68.4.", "A polycrystal, by Hill's mean: bulk modulus 93.1 GPa, shear modulus 47.4 GPa, Young's modulus 122 GPa, Poisson's ratio 0.28."]}, "run_times": {"this_calculation": ["r²SCAN single point, 4 runs (30 atoms, spin-polarised): from 11 s (32 k-points) to 36 s (196 k-points) on 16 vCPUs, summing to 94 s.", "HSE06 relaxation in a fixed cell for the elastic constants, 4 runs (30 atoms, 20 k-points, spin-polarised): from 74 s (3 steps) to 1.9 min (7 steps) on 32 vCPUs (AMD EPYC), summing to 6.3 min.", "HSE06 relaxation in a fixed cell for the elastic constants, 3 runs (30 atoms, 20 k-points, spin-polarised): from 93 s (5 steps) to 3.3 min (7 steps) on 16 vCPUs, summing to 6.8 min.", "Together these used 5.6 vCPU-hours."]}}